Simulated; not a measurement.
{"formula": "Ca3Al3NbSi2O14", "space_group": "P321", "property": "point defect", "of": {"defect": "La on Ca's site"}, "method": {"name": "r²SCAN supercell at one k-point, searched from several starting structures in PBEsol, corrected for its size, and set against HSE06's band edges", "program": "VASP 6.6.1, with our DFT code for the band edges and the permittivity, and pydefect 0.10.1 for the correction"}, "notes": ["Charges from +1 to −1 were calculated, in a supercell of 69 atoms whose images lie 9.4 Å apart. There, at one mean-value k-point, away from Γ, VASP relaxed eleven defect structures with PBEsol, and then, with r²SCAN, the best at each charge that the defect held. A relaxation stops, often at its first step in the second functional, once it is predicted to gain under 4 meV more in the first or 8 meV in the second, and that gain is counted. One that runs out of steps may have up to 50 meV left. The size correction (after Kumagai and Oba) uses a static permittivity of 14.0 to 17.0 by axis.", "Only the nearest neighbours are listed, so longer bonds may be left out. In such a compound of Nb, HSE06's gap may be too wide as well as too narrow, and the levels' depths err with it. The edges' error also passes into the formation energies of charged states, and of those with a shallow or localised carrier.", "The remaining notes are on the crystal's structure and ground state.", "In a wide-gap oxide of Ti, V, Nb, Ta, Mo or W, the gap in r²SCAN is typically 0 to 15% below the measured edge of absorption, by our tests."], "caution": "Some of these results are doubtful; see the notes after them.", "values": {"host_band_gap_eV": 5.59, "stable_charges": [1, 0], "further_charges_may_be_stable": true, "transition_levels": [{"charges": "+1/0", "above_valence_band_eV": 4.23, "below_conduction_band_eV": 1.37, "kind": "electron localised at the defect"}], "formation_energy_with_fermi_level_at_valence_band_top_eV": {"+1": -3.85, "0": 0.38}, "formation_energy_with_fermi_level_in_mid_gap_eV": -1.05, "growth_for_these_energies": {"favours_the_defect": "most", "chemical_potentials_from_elements_at_0_K_eV": {"La": -4.16, "Ca": -3.14}, "in_equilibrium_with": ["the phases into which the crystal would decompose, in its place", "solid Al₂O₃ from the Materials Project", "solid Ca₂Nb₂O₇ from the Materials Project", "solid CaNb₂O₄ from the Materials Project", "solid LaNbO₄ from the Materials Project", "solid Ca₂AlNbO₆ from Alexandria"]}, "unpaired_electrons": {"+1": 0, "0": 1}, "capture_of_a_carrier": {"charge_before": 0, "captures": "hole", "zero_phonon_line_eV": 4.23, "relaxation_energy_eV": 1.19, "mean_phonon_energy_meV": 71, "huang_rhys_factor": 16.7, "classical_barrier_to_nonradiative_capture_eV": 1.94, "emission_peak_if_radiative_eV": 3.04, "emission_width_at_300_K_eV": 0.73}}, "structure": {"cell": {"a": 8.011, "c": 4.911}, "sites": [["Ca", "3e", 0.4232, 0, 0], ["Al", "3f", 0.7435, 0, 0.5], ["Nb", "1a", 0, 0, 0], ["Si", "2d", "1/3", "2/3", 0.4558], ["O", "2d", "1/3", "2/3", 0.7812], ["O", "6g", 0.0905, 0.2269, 0.7579], ["O", "6g", 0.155, 0.6835, 0.3197]], "relaxed_in": "r²SCAN", "starting_structure": "a calculated one from the Materials Cloud three-dimensional crystals database, as copied in the data set Massive Atomic Diversity"}, "ground_state": {"method": "r²SCAN", "program": "our DFT code", "energy_above_hull_meV_per_atom": 17, "magnetic_order": "none"}, "notes_on_the_results": {"notes": ["Aligned by the mean electrostatic potential, HSE06's valence-band top lies 0.77 eV below r²SCAN's, and its conduction-band bottom 0.39 eV above r²SCAN's, whose gap is 4.43 eV with the supercell's settings. Unless it is said below, a deep level stays put while those edges move, so its depth changes by that edge's shift.", "At the level (+1/0) the electron is localised on a single Nb (one with 6 O neighbours). Its energy is taken from the orbital that it fills, in the distorted cell with that orbital empty, since r²SCAN would spread it out, and moves with the conduction-band bottom from r²SCAN to HSE06. It isn't known whether the defect can turn negative, since no starting structure put a second electron into the first one's distortion.", "At a charge of +1, it has 8 O at 2.39 to 2.80 Å, where Ca had 8 O at 2.36 to 2.84 Å. At a charge of 0 the defect has the localised electron. 81% of its orbital is on one Nb. The Nb's 6 bonds to O, of 1.96 to 2.04 Å, lengthen by between 0.01 and 0.17 Å.", "These energies put the crystal 17 meV per atom above its competing phases of other formulas, which is within the functional's error, so it is taken as level with them, which narrows the chemical potentials' range or fixes them.", "At a charge of 0 the defect can capture a hole from the valence-band top, which frees 4.23 eV. The atoms then move, by 3.3 amu^½ Å in mass-weighted distance, and give 1.19 eV to phonons, so the emission peaks at 3.04 eV. Of that relaxation, 0.46 eV is the correction for the cell's size, mostly for the ions' polarisation beyond it. The motion and its forces are only those within the cell. By the forces that set off that motion, the phonons' mean energy is 71 meV, and so the Huang–Rhys factor is 17. That makes the band 0.69 eV wide at half its height in the cold, and 0.73 eV at 300 K. The two states' parabolas cross 1.9 eV up, which is the classical barrier to capture without light. Any error in HSE06's gap passes into these energies. Stiff modes rule the phonons' mean energy, so the Huang–Rhys factor is a lower bound. The hole is taken from its band's edge, though by this method it first traps itself in this crystal, by 1.19 eV, which would lower the zero-phonon line by as much. In our tests in GaN, this method's emission peaks were 0.15 to 0.9 eV too low.", "Where La has a partly filled d or f shell, its levels are less sure, since r²SCAN misplaces such a shell. At a charge of −1 the extra electrons spread widely from each of the search's usual starting structures that settled in PBEsol, whose conduction band lies too low. So four distorted starting structures were relaxed again at a k-point where that band lies 0.12 eV higher. None gave a settled structure with those electrons localised in the gap. A DX centre isn't ruled out.", "By this method an electron also traps itself in the perfect crystal, by 0.92 eV, so no more than the rest of its depth binds it to the defect.", "O₂ is taken as no richer than at 1000 K and 1 bar, and all else is at 0 K. With the Fermi level less than 3.85 eV above the valence-band top its energy is below zero, so it would form until it had pushed the Fermi level back."], "on_the_method": {"known_error": "Twenty donors' levels were 0.15 eV from measured ones on average, but the seven deeper than 0.1 eV were 0.4 off and the worst 1.4; formation energies were 0.5 eV off for Schottky and Frenkel pairs, nearly all in halides, and a like calculation of neutral oxygen vacancies was 0.8 eV off."}}, "run_times": {"this_property": ["Our DFT code, r²SCAN single point (23 atoms, 36 k-points): 12 s on 4 vCPUs (AMD EPYC).", "Our DFT code, HSE06 single point with band energies (23 atoms, 36 k-points, bands at 5 k-points): 79 s on 16 vCPUs (AMD EPYC).", "Our DFT code, r²SCAN single point with band energies (23 atoms, 72 k-points, bands at 4 k-points): 16 s on 4 vCPUs (AMD EPYC).", "Our DFT code, r²SCAN DFPT Γ-point phonons, permittivity and Born charges with their ground state (23 atoms, 36 k-points, further k-points of its own for the field's response): 42 s on 16 vCPUs (AMD EPYC).", "pydefect, finite-size charge corrections, 16 runs: 2 to 4 s each on 4 vCPUs (AMD EPYC), summing to 44 s.", "Its runs, timed or not, include those on the perfect crystal, and any on an element, but not those behind its hull of competing phases."]}}